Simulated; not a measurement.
{"formula": "Mn2AlB2", "space_group": "Cmmm", "property": "Raman spectrum", "method": {"name": "harmonic modes at Γ, from force constants by displacements in r²SCAN", "program": "The DFT code, with our own scripts for the modes and their symmetries", "known_error": "In our tests on 8 metals, half of 23 measured Raman lines were met within 2.1%, but three were 13 to 15% off."}, "notes": ["The lines' areas aren't calculated.", "Scattering by magnons is left out.", "The k-points can move a metal's low modes far: in our tests a denser mesh raised one by half in one metal, and made a large imaginary one real in another.", "The remaining notes are on the crystal's structure and ground state.", "r²SCAN can give a metal moments that are too large, or that the real one lacks, and can choose the wrong order."], "caution": "Some of these results are doubtful; see the notes after them.", "values": {"lines_allowed_by_symmetry": 6, "strongest_line_cm-1": null, "strongest_line_percent_of_area": null, "strongest_line_efficiency_1e-9_per_cm_per_sr": null, "total_efficiency_1e-9_per_cm_per_sr": null, "lines": [{"frequency_cm-1": 229, "symmetry": "B3g", "kinetic_energy_and_motion": "Mn 100%"}, {"frequency_cm-1": 238, "symmetry": "B1g", "kinetic_energy_and_motion": "Mn 99%"}, {"frequency_cm-1": 274, "symmetry": "Ag", "kinetic_energy_and_motion": "Mn 99%"}, {"frequency_cm-1": 501, "symmetry": "B3g", "kinetic_energy_and_motion": "B 100%"}, {"frequency_cm-1": 679, "symmetry": "Ag", "kinetic_energy_and_motion": "B 99%; stretches B–B"}, {"frequency_cm-1": 868, "symmetry": "B1g", "kinetic_energy_and_motion": "B 99%; stretches B–B"}], "optical_modes_by_where_symmetry_allows_them": {"Raman": "2Ag + 2B1g + 2B3g", "infrared": "2B1u + 2B2u + 2B3u"}}, "structure": {"cell": {"a": 2.965, "b": 11.079, "c": 2.921}, "sites": [["Mn", "4i", 0, 0.1442, 0], ["Al", "2c", 0.5, 0, 0.5], ["B", "4j", 0, 0.2924, 0.5]], "relaxed_in": "r²SCAN", "starting_structure": "a measured one from the Crystallography Open Database"}, "ground_state": {"method": "r²SCAN", "program": "dft", "energy_above_hull_meV_per_atom": 0, "magnetic_order": "antiferromagnetic"}, "notes_on_the_results": {"notes": ["In r²SCAN the crystal has no gap, so any laser would be in resonance.", "A separate calculation of its harmonic spectrum, by frozen waves, found no imaginary mode at its own wavevectors."]}, "run_times": {"this_property": ["r²SCAN finite-difference Γ-point phonons with their ground state (10 atoms, 1,120 k-points, spin-polarised): 6.5 min on 16 vCPUs (AMD EPYC)."]}}